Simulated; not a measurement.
{"title": "CH₃* + H* → CH₄(g), at two top atoms that face each other across a trough (Ga–CH₃ and As–H) on GaAs(110)", "sort": "recombinative desorption", "process": "epitaxy on GaAs from the vapour, or its doping, pretreatment or contamination", "equation": "CH₃* + H* → CH₄(g)", "surface": "GaAs(110): unreconstructed, and the face of cleavage rather than the usual one of growth. It is clean but for the reacting site. The site is two top atoms that face each other across a trough (Ga and As), of which the first bears CH₃ and the second H. In the equation, * marks a group on the surface.", "series": [{"series": "recombinative desorption, as the reaction changes (crystal: GaAs; face: (110); cover of the other sites: none; site: two top atoms that face each other across a trough)", "what_changes": "the reaction", "here": "CH₃* + H* → CH₄(g), at two top atoms that face each other across a trough (Ga–CH₃ and As–H)"}, {"series": "recombinative desorption, as the site changes (reaction: CH₃* + H* → CH₄(g); crystal: GaAs; face: (110); cover of the other sites: none)", "what_changes": "the site", "here": "at two top atoms that face each other across a trough (Ga–CH₃ and As–H)"}, {"series": "recombinative desorption, as the crystal changes (reaction: CH₃* + H* → CH₄(g); face: (110); cover of the other sites: none; site: two top atoms that face each other across a trough)", "what_changes": "the crystal", "here": "GaAs, at two top atoms that face each other across a trough (Ga–CH₃ and As–H)"}], "method": {"slab": "The slab has 5 atomic layers, and was built at the bulk's r²SCAN+rVV10 lattice constants. Its lowest layer is held, as is the underside's ending of H. The top's reconstruction and cover were chosen, and weren't tested against others. For this record DFT relaxed all but the 24 held atoms of the slab's 77 (Ga₃₀As₃₀CH₁₆), in a periodic cell of 11.98 by 11.30 Å at 90° (1.35 nm²) that is 25 Å high.", "dft": "Plane-wave PAW DFT in our DFT code, with a cutoff of 510 eV (around which the plane waves fade out), a 2×2 mesh of k-points shifted from Γ by 0.5 and 0.5 of a step, Gaussian smearing of 0.02 eV and a dipole correction. Each gas is one molecule in a box, at the same cutoff. Structures were converged on r²SCAN+rVV10's own forces, to 0.03 eV/Å unless a doubt says otherwise, by our optimiser, in which a learned potential only chooses the next point. Each energy is then a single point with a search for lower electronic states, magnetic ones included. The values in HSE06-D3(BJ), rev-vdW-DF2, RPBE and ωB97M-V are such single points on r²SCAN+rVV10's structures, and not those methods' own minima or saddles. RPBE has no dispersion term, so can put a state that dispersion binds, as it does a large adsorbed molecule, far too high.", "search": "Paths were searched with the potential PET-MAD (PET-MAD-S 1.6, learned from r²SCAN without spin), with D3(BJ) added. From 1 choice of reacting atoms it relaxed 95 poses with the bonds half made, tried to climb from 1 of them to saddles, and drove the bonds from 10 other starts, and found 10 paths, repeats included. One of the lowest paths was then tried in DFT. Each saddle has a negative curvature in DFT, and was followed down on both sides. A lower path, or another reaction altogether, may exist.", "zero_point_terms": "They are harmonic, from the vibrations of 13 atoms at and around the reacting bonds, with all the others held. Each is for r²SCAN+rVV10's own states, and needn't suit a method whose value is between others.", "warnings": "The optimiser's points go through the program's interface for dynamics, which can warn of a trajectory's energy whenever the search jumps to an unrelated structure. A real change of electronic state at a given structure shows against its single point, and is then listed as a doubt."}, "known_errors": ["This sort of step missed our check against measurements. Against 6 measured barriers to the desorption of H₂ from Si, Ge and diamond, and of HCl and HBr from Ge, with zero-point terms added and the lowest of our mechanisms for each, r²SCAN+rVV10 was off by 0.33 eV on average (15% of their mean size), and too high in 4. On the same structures the error was 0.34 eV (15%) in HSE06-D3(BJ), 0.43 eV (19%) in rev-vdW-DF2, 0.49 eV (21%) in RPBE. Of 8 differences over 0.3 eV between those cases, r²SCAN+rVV10 had the right sign in 8, and was off by 0.63 eV (39%) on average. Most of the references rest on desorption peaks with an assumed prefactor, and are uncertain by about 15%. The largest misses, on diamond, are each for one mechanism. ", "In 94 random steps of this kind, a second search with two to four times the tries found a path more than 0.1 eV lower, or one with no barrier, in 6, where barriers averaged 1.0 eV. Six slower ones hadn't ended, and neither search can find a mechanism that wasn't among its routes.", "On our structures, mostly of non-metals, VASP's single points repeated 133 of r²SCAN+rVV10's barriers to 0.008 eV on average (1% of their mean size), and 159 reaction energies to 0.012 eV (1%). A finer k-mesh moved such values by under 0.01 eV on average (under 1%), and by 0.17 eV at most.", "Energies are electronic ones, extrapolated to no smearing, with no zero-point, thermal or entropy terms and no spin–orbit coupling. They hold for this slab and coverage, and the slab's size wasn't varied for this case."], "reacting_bonds": {"site_and_mechanism": "the two groups join and leave", "bonds_to_form": ["C74–H73"], "bonds_to_break": ["Ga5–C74", "As8–H73"]}, "outcome": "One saddle was found on the path.", "values": [{"quantity": "barrier", "definition": "The energy of the saddle less that of the surface before the step.", "eV": {"r²SCAN+rVV10": 1.11, "HSE06-D3(BJ)": 1.17, "rev-vdW-DF2": 1.06, "RPBE": 1.17, "ωB97M-V": 1.44}, "agreement": "The slab's 4 methods with dispersion span 0.38 eV, or 34% of r²SCAN+rVV10's value.", "zero_point_term_to_add_eV": {"r²SCAN+rVV10": -0.07}}, {"quantity": "reverse barrier", "definition": "The energy of the saddle less that of the path's end.", "eV": {"r²SCAN+rVV10": 1.86, "HSE06-D3(BJ)": 1.93, "rev-vdW-DF2": 1.87, "RPBE": 2.11, "ωB97M-V": 2.22}, "agreement": "The slab's 4 methods with dispersion span 0.36 eV, or 19% of r²SCAN+rVV10's value.", "zero_point_term_to_add_eV": {"r²SCAN+rVV10": -0.13}}, {"quantity": "reaction energy", "definition": "The energy of the products apart less that of the surface before the step. It's negative where the step releases energy. The surface after is the lowest of 2 relaxed forms.", "eV": {"r²SCAN+rVV10": -0.57, "HSE06-D3(BJ)": -0.53, "rev-vdW-DF2": -0.67, "RPBE": -1.08, "ωB97M-V": -0.56}, "agreement": "The slab's 4 methods with dispersion agree on the sign, and span 0.14 eV, or 25% of r²SCAN+rVV10's value. RPBE, without dispersion, has the same sign as r²SCAN+rVV10.", "zero_point_term_to_add_eV": {"r²SCAN+rVV10": 0.04}}, {"quantity": "reaction energy before anything leaves", "definition": "The energy of the path's end less that of the surface before the step.", "eV": {"r²SCAN+rVV10": -0.75, "HSE06-D3(BJ)": -0.76, "rev-vdW-DF2": -0.81, "RPBE": -0.94, "ωB97M-V": -0.78}, "agreement": "The slab's 4 methods with dispersion agree on the sign, and span 0.06 eV, or 8% of r²SCAN+rVV10's value. RPBE, without dispersion, has the same sign as r²SCAN+rVV10.", "zero_point_term_to_add_eV": {"r²SCAN+rVV10": 0.07}}, {"quantity": "desorption energy of what leaves", "definition": "The energy of the products apart less that of the path's end. It includes the surface's relaxation afterwards, and no barrier to it was searched for.", "eV": {"r²SCAN+rVV10": 0.18, "HSE06-D3(BJ)": 0.23, "rev-vdW-DF2": 0.14, "RPBE": -0.15, "ωB97M-V": 0.22}, "agreement": "The slab's 4 methods with dispersion agree on the sign, and span 0.09 eV, or 50% of r²SCAN+rVV10's value. RPBE, without dispersion, has the opposite sign to r²SCAN+rVV10.", "zero_point_term_to_add_eV": {"r²SCAN+rVV10": -0.03}}], "rate_constants": {"about": "log₁₀ of rates in s⁻¹ over one saddle at one site, by harmonic transition-state theory. Each takes its method's energies, and r²SCAN+rVV10's quantum vibrations of the atoms that the zero-point terms cover, with those under 50 cm⁻¹ raised to that. The spread is that of the methods with dispersion. It isn't the whole error, since tunnelling, other paths, anharmonic motion and the other atoms' entropy are left out. None is given where a barrier is too low for the theory, or from a molecule that the method binds by under 3kT. They haven't been checked against measurements, and aren't rates of growth or etching.", "tables": [{"of": "From the surface before the step over the saddle.", "rates": [{"celsius": 400, "log10_per_second": {"r²SCAN+rVV10": 4.5, "HSE06-D3(BJ)": 4.0, "rev-vdW-DF2": 4.9, "RPBE": 4.0, "ωB97M-V": 2.1}, "spread_in_decades": 2.8}, {"celsius": 550, "log10_per_second": {"r²SCAN+rVV10": 6.0, "HSE06-D3(BJ)": 5.6, "rev-vdW-DF2": 6.3, "RPBE": 5.6, "ωB97M-V": 4.0}, "spread_in_decades": 2.3}, {"celsius": 700, "log10_per_second": {"r²SCAN+rVV10": 7.0, "HSE06-D3(BJ)": 6.7, "rev-vdW-DF2": 7.2, "RPBE": 6.7, "ωB97M-V": 5.3}, "spread_in_decades": 1.9}]}, {"of": "Backwards from the path's end over the saddle. The molecule can desorb instead, so this doesn't rank gases by how readily they react.", "rates": [{"celsius": 400, "log10_per_second": {"r²SCAN+rVV10": null, "HSE06-D3(BJ)": -2.9, "rev-vdW-DF2": null, "RPBE": null, "ωB97M-V": -5.0}}]}]}, "states": {"about": "All of these are r²SCAN+rVV10's, unless a key names another method. An atom's number is its place in the cell, and a bonded neighbour is any atom within about 1.3 times the sum of the covalent radii, which at a saddle can be a mere contact. Energies count from the surface before the step, with any arriving gas far away. An imaginary wavenumber is from DFT's curvature along a direction that the optimiser's model gave, so its size is a lower limit. Stiff vibrations are the harmonic ones above 1300 cm⁻¹, of the atoms around the reacting bonds alone. A slab's gap and edges are those of the whole thin slab at its k-points, surface states and underside included, so they aren't the material's own. Those points omit Γ, so they can overstate even the slab's gap, and serve only to compare states. Where a molecule has no bound empty level, its LUMO is a state of its box. The dipole is the whole cell's, and is positive where its positive end is on top.", "in_order": [{"state": "the surface before the step", "is": "a minimum", "energy_eV": 0.0, "lengths_Å": {"C74–H73": 3.11, "Ga5–C74": 1.98, "As8–H73": 1.51}, "stiff_vibrations_per_cm": [1446, 1450, 2215, 3016, 3098, 3110], "bonded_neighbours_Å": {"Ga5": "C74 1.98, As3 2.49, As2 2.49, As17 2.51", "As8": "H73 1.51, Ga10 2.46, Ga11 2.46, Ga20 2.51", "H73": "As8 1.51", "C74": "H77 1.09, H76 1.09, H75 1.09, Ga5 1.98"}, "bader_charges_e": {"Ga5": 0.91, "As8": -0.33, "H73": -0.19, "C74": -0.39}, "gap_eV": {"r²SCAN+rVV10": 1.68, "HSE06-D3(BJ)": 2.09}, "band_edges_from_the_vacuum_eV": {"r²SCAN+rVV10": {"highest_filled": -5.35, "lowest_empty": -3.67}, "HSE06-D3(BJ)": {"highest_filled": -5.54, "lowest_empty": -3.45}}, "dipole_e_Å": -0.07}, {"state": "the path's start", "is": "a minimum", "energy_eV": 0.0, "lengths_Å": {"C74–H73": 3.14, "Ga5–C74": 1.98, "As8–H73": 1.51}}, {"state": "the saddle", "is": "a saddle", "energy_eV": 1.11, "lengths_Å": {"C74–H73": 1.54, "Ga5–C74": 2.17, "As8–H73": 1.79}, "angles_deg": {"Ga5–C74–H73": 136, "As8–H73–C74": 153}, "imaginary_wavenumber_per_cm": 1219, "stiff_vibrations_per_cm": [1345, 1415, 3037, 3218, 3225], "bonded_neighbours_Å": {"Ga5": "C74 2.17, As2 2.47, As3 2.48, As17 2.49", "As8": "H73 1.79, Ga11 2.42, Ga10 2.45, Ga20 2.51", "H73": "As8 1.79", "C74": "H76 1.08, H75 1.08, H77 1.08, Ga5 2.17"}, "bader_charges_e": {"Ga5": 0.83, "As8": -0.62, "H73": 0.14, "C74": -0.46}, "gap_eV": {"r²SCAN+rVV10": 1.71, "HSE06-D3(BJ)": 2.1}, "dipole_e_Å": 0.03}, {"state": "the path's end", "is": "a minimum", "energy_eV": -0.75, "lengths_Å": {"C74–H73": 1.09, "Ga5–C74": 3.23, "As8–H73": 3.76}, "stiff_vibrations_per_cm": [1321, 1330, 1549, 1551, 3013, 3110, 3132, 3150], "bonded_neighbours_Å": {"Ga5": "As17 2.41, As2 2.42, As3 2.42", "As8": "Ga10 2.42, Ga11 2.42, Ga20 2.47", "H73": "C74 1.09", "C74": "H76 1.09, H73 1.09, H75 1.09, H77 1.09"}, "bader_charges_e": {"Ga5": 0.7, "As8": -0.63, "H73": 0.02, "C74": -0.01}, "gap_eV": {"r²SCAN+rVV10": 1.74, "HSE06-D3(BJ)": 2.13}, "dipole_e_Å": -0.04}, {"state": "the surface after the step", "is": "a minimum", "bonded_neighbours_Å": {"Ga5": "As17 2.41, As2 2.42, As3 2.42", "As8": "Ga11 2.42, Ga10 2.42, Ga20 2.47"}, "bader_charges_e": {"Ga5": 0.68, "As8": -0.63}, "gap_eV": {"r²SCAN+rVV10": 1.73, "HSE06-D3(BJ)": 2.12}, "band_edges_from_the_vacuum_eV": {"r²SCAN+rVV10": {"highest_filled": -5.48, "lowest_empty": -3.75}, "HSE06-D3(BJ)": {"highest_filled": -5.66, "lowest_empty": -3.54}}, "dipole_e_Å": -0.12}, {"state": "the leaving gas", "is": "a molecule of CH₄", "lengths_Å": {"C74–H73": 1.09}, "bonded_neighbours_Å": {"H73": "C74 1.09", "C74": "H75 1.09, H76 1.09, H77 1.09, H73 1.09"}, "bader_charges_e": {"H73": -0.01, "C74": 0.02}, "homo_lumo_gap_eV": {"r²SCAN+rVV10": 9.73, "HSE06-D3(BJ)": 10.18}}]}, "structures": {"about": "Positions in Å of the reacting groups and the atoms that hold them, with the vacuum along +z. The slab is periodic in its plane, so two bonded atoms may be printed a cell apart. The minima and saddles are r²SCAN+rVV10's.", "the path's start": "As2 4.01 1.11 15.51; As3 7.95 1.13 15.50; Ga5 5.97 2.63 15.40; As8 4.00 7.11 15.09; Ga10 1.78 8.12 14.79; Ga11 6.22 8.13 14.80; As17 6.00 4.07 13.35; Ga20 4.04 5.48 13.18; H73 4.00 6.19 16.29; C74 5.89 3.78 17.01; H75 4.89 4.21 17.11; H76 6.08 3.17 17.89; H77 6.62 4.59 16.97", "the saddle": "As2 3.98 1.08 15.49; As3 7.95 1.20 15.56; Ga5 5.92 2.58 15.23; As8 4.04 6.95 15.34; Ga10 1.90 8.03 14.83; Ga11 6.11 8.07 14.79; As17 5.99 4.09 13.25; Ga20 4.04 5.56 13.24; H73 4.59 5.57 16.32; C74 5.32 4.22 16.52; H75 4.40 4.05 15.97; H76 5.29 4.02 17.58; H77 6.12 4.85 16.15", "the path's end": "As2 3.99 1.14 15.48; As3 7.99 1.15 15.49; Ga5 5.99 2.35 14.85; As8 3.99 6.81 15.49; Ga10 2.00 7.99 14.82; Ga11 5.99 7.99 14.82; As17 5.99 4.17 13.26; Ga20 4.00 5.59 13.34; H73 5.83 4.94 18.19; C74 5.93 4.03 17.60; H75 4.96 3.78 17.19; H76 6.29 3.22 18.23; H77 6.65 4.23 16.81"}, "run_times": ["relaxations with the learned potential PET-MAD and D3(BJ) (77 atoms): 56 s on 8 vCPUs (AMD EPYC).", "search for the step's paths with the learned potential PET-MAD and D3(BJ) (77 atoms): 1,188 s on 16 vCPUs (AMD EPYC).", "r²SCAN+rVV10 relaxation in our DFT code, with the learned potential PET-MAD choosing the steps, 3 runs (72 to 77 atoms): 62 to 65 s each on 16 vCPUs (AMD EPYC).", "r²SCAN+rVV10 single point in our DFT code, with a search for lower electronic states, 7 runs (72 to 77 atoms): 103 to 317 s each on 16 vCPUs (AMD EPYC, Intel Xeon, Intel Xeon 6975P-C).", "r²SCAN+rVV10 search for saddles and their ends in our DFT code, with the learned potential PET-MAD choosing the steps (77 atoms): 657 s on 16 vCPUs (AMD EPYC).", "r²SCAN+rVV10 relaxation of a molecule in our DFT code, with the learned potential PET-MAD choosing the steps (5 atoms): 23 s on 8 vCPUs (AMD EPYC).", "r²SCAN+rVV10 single point of a molecule in our DFT code, with a search for lower electronic states (5 atoms): 21 s on 8 vCPUs (AMD EPYC).", "rev-vdW-DF2 single point of a molecule in our DFT code, with a search for lower electronic states (5 atoms): 17 s on 8 vCPUs (AMD EPYC).", "RPBE single point of a molecule in our DFT code, with a search for lower electronic states (5 atoms): 10 s on 8 vCPUs (AMD EPYC).", "HSE06-D3(BJ) single point of a molecule in our DFT code, with a search for lower electronic states (5 atoms): 18 s on 8 vCPUs (AMD EPYC).", "ωB97M-V single point of a molecule in our DFT code, with a search for lower electronic states (5 atoms): 45 s on 8 vCPUs (AMD EPYC).", "rev-vdW-DF2 single point in our DFT code, with a search for lower electronic states (77 atoms): 170 s on 16 vCPUs (Intel Xeon).", "RPBE single point in our DFT code, with a search for lower electronic states (77 atoms): 233 s on 16 vCPUs (Intel Xeon).", "HSE06-D3(BJ) single point in our DFT code, with a search for lower electronic states (77 atoms): 26 s on one H100.", "ωB97M-V single point in our DFT code, with a search for lower electronic states (77 atoms): 56 s on one H100.", "rev-vdW-DF2 single points on 3 structures in our DFT code, with a search for lower electronic states (77 atoms): 520 s on 16 vCPUs (Intel Xeon).", "RPBE single points on 3 structures in our DFT code, with a search for lower electronic states (77 atoms): 429 s on 16 vCPUs (AMD EPYC).", "HSE06-D3(BJ) single points on 3 structures in our DFT code, with a search for lower electronic states (77 atoms): 97 s on one H100.", "ωB97M-V single points on 3 structures in our DFT code, with a search for lower electronic states (77 atoms): 171 s on one H100.", "r²SCAN+rVV10 force constants by finite differences in our DFT code, 4 runs (72 to 77 atoms): 1,284 to 3,190 s each on 16 vCPUs (AMD EPYC, Intel Xeon).", "r²SCAN+rVV10 force constants by finite differences in our DFT code (5 atoms): 82 s on 8 vCPUs (AMD EPYC)."]}